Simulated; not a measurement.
{"material": "amorphous In₇₄Si₂₆ oxide", "family": "amorphous oxide semiconductors", "design": {"base": "In", "second": "Si", "second_percent": 26, "third": null, "third_percent": 0, "fourth": null, "fourth_percent": 0}, "nominal_atomic_percent": {"In": 28.14, "O": 61.98, "Si": 9.89}, "method": "One cell of this glass, which learned potentials quenched from the melt and DFT then relaxed. One cell's values scatter about the glass's. Springs kept the hot anions from pairing. So fast a quench leaves more disorder than a real glass has, and the composition may really crystallise or unmix. VASP then calculated the cells in r²SCAN+rVV10 at one k-point, without spin. A cell counts as relaxed if no force is over 0.15 eV/Å. A learned potential proposes how the ions follow a strain or a field, and directions in which it slides are pinned. That can leave one cell's modulus a fifth too high. The moduli are Voigt's averages, an upper bound. Neighbours are counted within 1.32 times the cation's usual distance to its three nearest anions, and their means are over the cations. The mean bond length averages each kind of bond's median. The formation energy is from the elements' crystals and molecules, whose runs had their own cutoff and k-meshes, with no correction. The electrons' responses are plain r²SCAN's. The spectrum is of independent electrons on a finer mesh, with the empty bands raised by HSE06's shift. Tauc's line is fitted where α is 30,000 to 200,000 per cm, and no gap is given where it ends well below the cells' lowest transitions. The index is at 633 nm, from ε∞ in a finite field, with that spectrum's dispersion.", "check_against_measurements": {"summary": "Against measurements on dense films and bulk glasses of oxides and oxynitrides, this method's mean error, and its root-mean-square error in a change, were: density 1% low and 5% (45 cases); Young's modulus 18% low and 21% (29 cases); index 1% high and 3% (34 cases); dielectric constant κ 3% low and 37% (76 cases); Tauc gap 13% low and 23% (31 cases, and 1 with no value). Over amorphous materials of all sorts, they were 1% high and 2% for 50 bond lengths, and 1% high and 13% for 53 coordination numbers. No formation energy or thermal conductivity was compared.", "properties": {"density": {"bar": "met", "least_change_taken_as_resolved": "12%"}, "Young's modulus": {"bar": "missed, with an error in a change of 21% (23% among films), against a bar of 11% and 64% for predicting no change", "least_change_taken_as_resolved": "26%"}, "refractive index": {"bar": "missed, with an error in a change of 4.1% among films, against a bar of 3.5% and 19% for predicting no change", "least_change_taken_as_resolved": "7%"}, "dielectric constant κ": {"bar": "missed, with an error in a change of 37% (45% among films), against a bar of 15% and 90% for predicting no change", "least_change_taken_as_resolved": "57%"}, "mean bond length": {"bar": "missed, with an error in a change of 2.7% among films, against a bar of 2% and 22% for predicting no change", "least_change_taken_as_resolved": "4%"}, "mean coordination number": {"bar": "missed, with an error in a change of 13% (15% among films), against a bar of 10% and 69% for predicting no change", "least_change_taken_as_resolved": "17%"}}}, "atoms_in_the_cell": {"In": 28, "O": 62, "Si": 10}, "density_g_per_cm3": 5.696, "youngs_modulus_gpa": 90.0, "mean_coordination": 5.263, "mean_bond_length_angstrom": 2.051, "formation_energy_ev_per_atom": -2.114, "bulk_modulus_gpa": 90.226, "shear_modulus_gpa": 33.74, "failures": [], "structure_from_the_learned_potential": {"cubic_cell_side_angstrom": 10.954, "positions_angstrom": {"In": [[3.583, 3.069, 9.275], [0.376, 2.351, 3.955], [9.253, 7.568, 9.584], [5.789, 3.815, 7.033], [2.954, 0.735, 7.391], [10.201, 10.35, 2.129], [3.473, 2.547, 5.117], [1.538, 5.885, 8.725], [3.286, 8.569, 8.918], [9.314, 0.921, 9.732], [6.987, 4.915, 9.845], [6.558, 7.471, 7.158], [7.253, 1.284, 2.366], [9.35, 5.357, 6.78], [0.403, 2.606, 7.287], [2.535, 7.83, 1.537], [0.957, 9.644, 10.477], [9.128, 8.412, 5.532], [7.327, 8.774, 2.113], [9.23, 3.653, 1.506], [5.083, 3.224, 1.387], [8.196, 2.897, 4.887], [2.083, 4.636, 2.273], [4.43, 10.921, 0.34], [10.368, 7.256, 2.142], [5.189, 5.645, 3.898], [6.144, 10.888, 5.661], [1.164, 2.277, 0.098]], "O": [[5.261, 1.171, 1.709], [7.184, 7.238, 9.977], [9.228, 2.203, 3.052], [10.178, 3.036, 5.533], [0.747, 0.375, 3.177], [3.603, 8.827, 5.161], [2.993, 7.363, 7.346], [7.127, 4.5, 3.749], [5.107, 6.835, 5.688], [4.687, 0.792, 9.325], [8.906, 4.976, 10.607], [0.802, 4.372, 10.13], [1.786, 1.941, 8.945], [5.785, 9.661, 3.618], [10.749, 0.312, 0.169], [10.342, 5.931, 8.832], [3.214, 10.124, 2.898], [6.52, 1.298, 7.3], [6.882, 6.85, 2.818], [5.982, 9.257, 0.392], [9.806, 3.639, 8.229], [3.951, 2.702, 7.325], [3.099, 9.424, 10.818], [1.605, 4.108, 4.409], [2.614, 6.287, 5.079], [8.638, 7.316, 7.474], [9.954, 2.762, 10.58], [4.157, 0.5, 5.709], [7.214, 3.054, 1.215], [1.54, 4.616, 7.015], [7.759, 4.045, 6.509], [4.092, 4.427, 2.714], [6.919, 1.377, 4.408], [1.662, 10.123, 8.17], [2.333, 0.654, 1.002], [10.251, 9.395, 9.036], [7.327, 0.723, 9.814], [3.502, 5.187, 9.227], [0.526, 3.289, 1.913], [5.481, 8.817, 8.634], [5.398, 4.997, 0.201], [4.578, 7.281, 10.347], [9.173, 8.098, 0.673], [6.155, 5.612, 8.092], [7.224, 9.192, 6.099], [1.549, 7.674, 9.775], [4.847, 4.032, 5.232], [9.359, 8.718, 3.397], [10.694, 9.494, 6.297], [1.219, 6.504, 2.594], [9.272, 5.5, 2.631], [8.222, 10.6, 1.696], [6.014, 3.032, 9.199], [1.655, 1.664, 5.935], [10.922, 6.105, 5.601], [2.757, 1.901, 3.285], [3.232, 3.12, 0.325], [4.146, 7.703, 2.856], [0.756, 8.945, 1.496], [2.901, 5.941, 0.732], [8.339, 6.494, 5.002], [10.378, 0.707, 7.911]], "Si": [[2.309, 0.511, 2.621], [5.92, 8.208, 10.111], [6.205, 1.389, 8.869], [1.361, 5.302, 5.516], [7.972, 5.864, 3.557], [10.17, 4.33, 9.678], [3.551, 7.35, 5.843], [4.265, 9.117, 3.678], [4.075, 5.76, 10.63], [0.01, 10.129, 7.719]]}}, "structure_relaxed_by_dft": {"cubic_cell_side_angstrom": 10.937, "positions_angstrom": {"In": [[3.572, 3.059, 9.269], [0.377, 2.361, 3.953], [9.251, 7.55, 9.571], [5.763, 3.839, 7.029], [2.946, 0.745, 7.374], [10.188, 10.373, 2.165], [3.478, 2.557, 5.102], [1.532, 5.875, 8.711], [3.262, 8.571, 8.908], [9.289, 0.903, 9.731], [6.982, 4.898, 9.853], [6.552, 7.466, 7.166], [7.242, 1.275, 2.345], [9.334, 5.338, 6.764], [0.388, 2.6, 7.27], [2.53, 7.824, 1.559], [0.944, 9.632, 10.489], [9.112, 8.388, 5.53], [7.339, 8.746, 2.076], [9.224, 3.642, 1.508], [5.077, 3.22, 1.393], [8.168, 2.885, 4.882], [2.086, 4.624, 2.247], [4.417, 10.897, 0.334], [10.361, 7.26, 2.162], [5.183, 5.656, 3.888], [6.136, 10.865, 5.649], [1.153, 2.262, 0.102]], "O": [[5.257, 1.168, 1.692], [7.176, 7.239, 9.956], [9.227, 2.159, 3.042], [10.15, 3.063, 5.523], [0.774, 0.39, 3.191], [3.605, 8.821, 5.157], [2.987, 7.349, 7.344], [7.129, 4.466, 3.717], [5.111, 6.831, 5.693], [4.658, 0.781, 9.289], [8.903, 4.978, 10.605], [0.802, 4.354, 10.12], [1.777, 1.936, 8.93], [5.802, 9.639, 3.618], [10.737, 0.329, 0.187], [10.327, 5.907, 8.816], [3.229, 10.101, 2.88], [6.504, 1.306, 7.273], [6.875, 6.825, 2.792], [5.962, 9.245, 0.398], [9.771, 3.62, 8.22], [3.934, 2.723, 7.305], [3.084, 9.395, 10.824], [1.612, 4.103, 4.393], [2.621, 6.276, 5.076], [8.635, 7.298, 7.464], [9.926, 2.753, 10.56], [4.152, 0.501, 5.699], [7.21, 3.052, 1.181], [1.529, 4.603, 7.0], [7.732, 4.044, 6.498], [4.089, 4.435, 2.706], [6.917, 1.354, 4.388], [1.666, 10.112, 8.161], [2.333, 0.65, 0.995], [10.225, 9.399, 9.047], [7.301, 0.684, 9.785], [3.495, 5.174, 9.204], [0.516, 3.283, 1.912], [5.46, 8.825, 8.618], [5.382, 4.992, 0.206], [4.565, 7.277, 10.316], [9.147, 8.064, 0.682], [6.148, 5.611, 8.101], [7.228, 9.19, 6.122], [1.515, 7.67, 9.75], [4.858, 4.04, 5.208], [9.344, 8.723, 3.407], [10.678, 9.451, 6.307], [1.223, 6.488, 2.607], [9.273, 5.49, 2.619], [8.219, 10.583, 1.66], [5.992, 3.016, 9.2], [1.644, 1.663, 5.905], [10.907, 6.109, 5.592], [2.804, 1.908, 3.26], [3.218, 3.122, 0.34], [4.155, 7.678, 2.864], [0.744, 8.943, 1.524], [2.881, 5.948, 0.717], [8.321, 6.476, 4.984], [10.359, 0.708, 7.9]], "Si": [[2.33, 0.515, 2.617], [5.907, 8.206, 10.09], [6.186, 1.377, 8.845], [1.36, 5.297, 5.5], [7.965, 5.84, 3.539], [10.15, 4.315, 9.665], [3.554, 7.342, 5.843], [4.279, 9.102, 3.675], [4.064, 5.758, 10.608], [0.011, 10.111, 7.719]]}}, "run_times": ["melt and quench on the learned potential PET-MAD-S 1.6 (with VASP's single points, to correct its pressure), 6 runs (97 to 100 atoms): 2,360 to 5,986 s each on 16 vCPUs (AMD EPYC, Intel Xeon).", "r²SCAN+rVV10 relaxation in VASP, 6 runs (97 to 100 atoms): 552 to 3,564 s each on 16 vCPUs (AMD EPYC, Intel Xeon).", "r²SCAN response to a field in VASP, 4 runs (100 atoms): 1,108 to 2,644 s each on 16 vCPUs (AMD EPYC, Intel Xeon).", "r²SCAN response to a field in VASP (again, by damped steps, as the Born charges had missed their sum rule) (100 atoms): 8,107 s on 16 vCPUs (AMD EPYC).", "r²SCAN+rVV10 force constants in VASP, 4 runs (100 atoms): 681 to 1,046 s each on 16 vCPUs (AMD EPYC).", "r²SCAN+rVV10 elastic constants in VASP, 6 runs (97 to 100 atoms): 1,024 to 1,883 s each on 16 vCPUs (AMD EPYC, Intel Xeon).", "HSE06 levels in VASP, 4 runs (100 atoms): 217 to 304 s each on 16 vCPUs (AMD EPYC).", "r²SCAN optical spectrum in VASP, 4 runs (100 atoms): 1,151 to 1,312 s each on 16 vCPUs (AMD EPYC, Intel Xeon)."]}